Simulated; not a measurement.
{"fragment": "SiH3SiHSiH3", "formula": "Si3H7", "face": "CoSi₂(111)", "about": "Part of a network of reactions for the thermal atomic layer deposition of CoSi2 on itself. The slab was cut from the crystal at rev-vdW-DF2's lattice (a = 5.349 Å), and is 10.7 Å thick, with its lowest 50% of atoms held and Si outermost. In rev-vdW-DF2 it had the lowest surface energy of 18 endings of 9 low-index faces that aren't polar, each in its smallest cell, at chemical potentials midway between those of the film's equilibria with its two neighbouring solids. In rev-vdW-DF2's tests of this slab with Cl, CO and an adatom, a finer k-mesh than the energies' moved an energy of adsorption by up to 0.02 eV (1.6%), a wider cell (where the site was the same) by 0.01 eV (1.2%), and more held layers by 0.09 eV (7.5%), where the percentages are of those energies' mean size.", "method": "Plane-wave PAW DFT. rev-vdW-DF2 made the structures and vibrations, from starts that learned potentials proposed, and r²SCAN+rVV10, optB88-vdW and RPBE are single points on those structures. optB88-vdW is close kin to rev-vdW-DF2, so their agreement shows little, and RPBE has no dispersion, so it binds large fragments too weakly. A star marks what is adsorbed. Each fragment is alone in its cell on a clean face, where a film that grows is crowded and rough. Energies are electronic, with no zero-point energy unless they say so. The slab is Co36Si72, with its lowest 54 atoms held, in a cell of 1.12 nm² by 27.5 Å, with a dipole correction. Its k-mesh is 2×2 shifted for structures and 3×3 shifted for energies, which are extrapolated from a Gaussian smearing of 0.2 eV. Each energy had a search for lower electronic states. rev-vdW-DF2's also tested for a magnet, and the other methods have spin only where it found one. Free molecules and solids were relaxed in rev-vdW-DF2 too, in cells and meshes of their own, and each method has one cutoff for them and the slab. Atoms count as bonded within 1.22 times the sum of their covalent radii plus 0.1 Å, and hollows of different stacking aren't told apart. Wavenumbers are with the slab held still, so by the reduced mass the stretch of a bond to one of its atoms is too low, by up to about half where that atom is much the lighter.", "search": "The learned potential PET-MAD relaxed 112 starts, which were made by docking it at random sites. It then tried 64 changes to the lowest. Another learned potential relaxed 144 more starts. DFT relaxed 6 of the proposed structures.", "known_errors": ["Against 9 binding energies of H, O and small molecules on Ru, Rh and Ir, derived from measurements, the mean absolute error was 0.33 eV (29% of the mean size) in rev-vdW-DF2, 0.49 (43%) in r²SCAN+rVV10, 0.33 (29%) in optB88-vdW and 0.29 (25%) in RPBE. In rev-vdW-DF2, all of them were too strong. RPBE's error is mostly that of NH₃ and two alkanes, which it binds too weakly or not at all. In rev-vdW-DF2, 7 differences between them of over 0.2 eV (0.61 on average) were 25% off, and 100% had the right sign. So rev-vdW-DF2 missed our pass mark (0.2 eV and 25%, with differences under 50% off and 85% right in sign). Trends between faces are barely tested. No measured case had a halogen, a precursor or a large ligand, or was on Mo or a compound.", "A random 75 early fragments were searched again, about three times as hard and from another seed. In rev-vdW-DF2 that found a state over 0.1 eV lower (3% of a mean formation energy) in 6 of them, by at most 0.8 eV. The larger ones among them had had about 50 to 65 starts on PET-MAD, where later ones have 112."], "first_starts_that_became_something_else_on_PET-MAD": {"SiH3SiHSiH2* + H*": 3}, "formation_energy_eV": {"reaction": "3 SiH4(g) → SiH3SiHSiH3* + 2.5 H2(g)", "rev-vdW-DF2": -1.52, "r²SCAN+rVV10": -1.9, "optB88-vdW": -1.25, "RPBE": -0.5, "range": "1.40 eV, 108% of their mean size (0.65 eV without RPBE)", "signs": "agree"}, "in_rev-vdW-DF2": {"bonded": "Si to 1 Co and 1 Si (×2); H to 1 Co and 1 Si", "bonds_to_the_slab_Å": {"Si5–Co(s)": [2.33], "Si5–Si(s)": [2.53], "Si7–Co(s)": [2.4], "Si7–Si(s)": [2.48], "H9–Co(s)": [1.57], "H9–Si(s)": [1.77]}, "own_bonds_Å": {"Si1–H2": 1.5, "Si1–H3": 1.49, "Si1–H4": 1.5, "Si1–Si5": 2.37, "Si5–H6": 1.51, "Si5–Si7": 2.51, "Si7–H8": 1.5, "Si7–H10": 1.5}, "bader_charge_e": -0.16, "bader_charges_e": {"Si1": 1.99, "Si5": 0.66, "Si7": 1.37}, "work_function_eV": {"clean": 5.15, "with_it": 4.85}, "d_band_centre_of_the_bonded_atoms_when_clean_eV": -1.26, "largest_move_of_a_slab_atom_Å": 0.36, "wavenumbers_cm-1": "44 51 95 124 144 145 224 246 309 383 426 456 465 475 553 608 615 688 820 848 882 896 906 1570 2047 2061 2121 2130 2145 2160", "poses_and_their_eV_above_it_on_the_structures_mesh": [["Si to 1 Co and 1 Si (×2); H to 1 Co and 1 Si", 0.0], ["Si to 1 Co and 1 Si (×2); H to 1 Co and 1 Si", 0.06], ["Si to 1 Co and 2 Si", 0.4], ["Si to 1 Co and 2 Si", 0.45]], "structure_Å": "Si1 0.00 0.00 3.26; H2 -0.59 -1.37 3.23; H3 1.47 -0.07 3.00; H4 -0.22 0.60 4.61; Si5 -1.11 1.39 1.70; H6 -2.42 1.73 2.35; Si7 0.29 3.46 1.89; H8 -0.35 4.46 2.79; H9 1.03 5.13 0.97; H10 1.54 2.97 2.57; Co(s) -1.13 0.98 -0.60; Si(s) -1.18 3.18 -0.09; Co(s) 0.79 4.27 -0.32; Si(s) 0.79 6.60 0.02"}, "doubts": ["Some of these results are doubtful; see the notes after them."], "notes_on_the_results": {"doubts": ["It is 0.40 eV higher in rev-vdW-DF2 in the lowest pose found with no bond past the usual limit.", "In DFT 1 of its 6 starts didn't stay whole, and the lowest of those became SiH3SiHSiH2* + H*, so this minimum may be a high and short-lived one, whose energy is no guide to how strongly the face binds it."]}, "run_times": ["a search for a fragment's poses with the learned potential PET-MAD (118 atoms): 792 s on 16 vCPUs (AMD EPYC).", "relaxations with a learned potential, and not DFT (118 atoms): 19 s on one shared H100.", "rev-vdW-DF2 relaxation of a slab, 7 runs (108 to 118 atoms): 32 to 184 s each on 16 vCPUs (AMD EPYC, Intel Xeon).", "rev-vdW-DF2 single point on a slab, with a search for lower electronic states, 3 runs (108 to 118 atoms): 19 to 434 s each on 16 vCPUs (AMD EPYC, Intel Xeon).", "r²SCAN+rVV10 single point on a slab, with a search for lower electronic states, 2 runs (108 to 118 atoms): 115 to 218 s each on 16 vCPUs (AMD EPYC, Intel Xeon).", "optB88-vdW single point on a slab, with a search for lower electronic states, 2 runs (108 to 118 atoms): 45 to 123 s each on 16 vCPUs (AMD EPYC, Intel Xeon).", "RPBE single point on a slab, with a search for lower electronic states, 2 runs (108 to 118 atoms): 34 to 53 s each on 16 vCPUs (AMD EPYC).", "rev-vdW-DF2 force constants of an adsorbate by finite differences in the DFT code, 2 runs (118 atoms): 418 to 823 s each on 16 vCPUs (AMD EPYC, Intel Xeon)."]}